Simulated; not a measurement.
{"title": "The residual resistivity of AuAl (space group P2_1/m) with a long-range order of 0.76", "composition, at.%": {"Al": 50.0, "Au": 50.0}, "the perfect crystal": "AuAl (space group P2_1/m), P2_1/m (11)", "series": ["The residual resistivity of AuAl (space group P2_1/m) as it loses its order", "The residual resistivity of aluminides with a long-range order of about 0.75"], "method": "The Kubo–Greenwood formula, summed by our own script on the levels and velocities of plane-wave PAW DFT in VASP 6.6.1, in r²SCAN, PBEsol and LDA, all on structures that PBEsol relaxed at 400 eV on 2×2×2 k-points. Each method has one self-consistent run on each cell, on 8 other inequivalent k-points, at 400 eV, with a Gaussian smearing of 0.1 eV and the PBE PAW datasets Al and Au. The runs have no spin, and no moments were tried. A periodic cell conducts perfectly by itself, so each one's conductivity, as a mean over directions, was summed with an added scattering rate η of 0.1 to 0.5 eV (a Lorentzian's half width), and fitted to 1/(ρ + aη) + cη. The result is the cells' mean ρ, and the extrapolation is our own. The atoms are at rest, so it leaves out phonons, as well as grain boundaries, surfaces, spin–orbit coupling and localisation beyond the cell.", "structures found by": "Three supercells of different shapes each had 100 Al and 100 Au sites. In each, 12 random atoms of each element swapped places. The long-range order is 1 less the shares of each element's sites that hold the other, so that 0 is random. Each cell was shaken and relaxed on the learned potential PET-MAD, and PBEsol then relaxed its atoms and its cell. The disorder is frozen in, and wasn't annealed. We didn't calculate whether the crystal would hold so much, or would hold it in this form, so a real film may instead have other defects, clusters or a second phase.", "our tests": "We compared about 680 of our results with about 3 defects for each 100 sites, in PBEsol, with the dilute limit by another method and program, which they needn't match exactly. In hosts with ample carriers, about 530 defects with no spin gave a median of 0.99 times that limit, with four fifths between 0.78 and 1.22 times, and all between 0.3 and 2.5. Another 70 weak scatterers, whose limit is under 5 µΩ·cm, gave 0.8 to 2.3 times, and 34 that were run with spin 0.2 to 1.9. In semimetals and other hosts with few carriers, 46 gave 0.1 to 3.3 times. That leaves out the cases that we call unresolved and ten whose guests lay in another place, and no larger amount was compared. The functionals share these errors, so their spread is no bound on them.", "lab check": "This method narrowly passed its lab check on crystals. r²SCAN (or PBEsol, for three with moments) was off by a factor of 1.32 on average, where our limit for passing is 1.35, against the measured residual resistivities of 21 crystals with 2 to 26% of vacancies or solutes. It gave 0.6 to 1.3 times the measured value, but 3.5 times for one nitride whose perfect crystal is unstable. It put in the right order all ten pairs that differ only in amount, and whose measured values differ by over 20%. None had interstitials or exchanged atoms, and none was of NiAl, TiN, Ru, Mo, Rh or Ir.", "doubts": ["Some of these results are doubtful; see the notes after them."], "results": {"r²SCAN": {"the residual resistivity, in µΩ·cm": 59.3, "the same from each cell alone, µΩ·cm": [59.7, 60.0, 58.3], "the same from η of 0.2 to 0.6 eV, µΩ·cm": 62.7, "the same for the perfect crystal, which should give zero, µΩ·cm": 0.6, "states at the Fermi level, per eV and atom": 0.23, "the perfect crystal's states there": 0.23, "energy over the perfect crystal, eV per atom": 0.091}, "PBEsol": {"the residual resistivity, in µΩ·cm": 54.1, "the same from each cell alone, µΩ·cm": [54.4, 55.3, 52.7], "the same from η of 0.2 to 0.6 eV, µΩ·cm": 57.5, "the same for the perfect crystal, which should give zero, µΩ·cm": 0.7, "states at the Fermi level, per eV and atom": 0.24, "the perfect crystal's states there": 0.24, "energy over the perfect crystal, eV per atom": 0.087}, "LDA": {"the residual resistivity, in µΩ·cm": 53.9, "the same from each cell alone, µΩ·cm": [54.3, 54.5, 53.0], "the same from η of 0.2 to 0.6 eV, µΩ·cm": 57.3, "the same for the perfect crystal, which should give zero, µΩ·cm": 0.7, "states at the Fermi level, per eV and atom": 0.25, "the perfect crystal's states there": 0.24, "energy over the perfect crystal, eV per atom": 0.093}}, "the methods' range, as % of their mean": 10, "each element's rough share of the states at the Fermi level within the atoms' spheres, in r²SCAN, %": {"Al": 26, "Au": 74}, "the relaxed cells, in PBEsol": {"density, g/cm³": 10.9, "the perfect crystal's density, g/cm³": 11.0, "swelling over the perfect crystal with as many sites, % by volume (unsure by 0.5 points or more)": 0.3, "rms move of the atoms from their sites, Å": 0.34, "shortest and typical distance from an atom of the first element to the nearest of the second, Å": {"Al–Al": [2.64, 2.86], "Al–Au": [2.47, 2.57], "Au–Au": [2.69, 2.83]}}, "the first cell": {"vectors, Å": [[-7.123, -3.272, 13.028], [-6.433, 13.177, 0.12], [-12.477, -6.581, -6.264]], "atoms, Å": [["Al", -6.91, -0.54, -0.79], ["Al", -12.12, -2.44, -4.89], ["Al", -10.08, -2.24, -2.05], ["Al", -15.41, -4.95, 7.42], ["Al", -7.0, 2.44, -0.83], ["Al", -19.19, -2.5, 7.85], ["Al", -16.4, -0.59, 8.76], ["Al", -9.85, 0.77, -1.89], ["Al", -10.75, 2.77, -0.1], ["Al", -13.73, 2.53, 5.57], ["Al", -18.79, 0.91, 1.54], ["Al", -15.95, 2.55, 2.26], ["Al", -16.64, 0.86, 4.72], ["Al", -6.78, 5.64, -1.07], ["Al", -18.98, 1.08, 7.6], ["Al", -9.59, 4.46, -2.07], ["Al", -13.62, 5.97, 5.49], ["Al", -18.92, 3.98, 1.43], ["Al", -15.49, 5.91, 2.03], ["Al", -16.47, 4.38, 4.47], ["Al", -17.69, 5.75, 6.86], ["Al", -14.05, 5.56, 11.77], ["Al", -19.6, 3.95, 7.85], ["Al", -16.04, 5.33, 9.14], ["Al", -13.88, 8.9, 5.8], ["Al", -12.43, -5.7, 1.1], ["Al", -9.53, -3.94, 2.08], ["Al", -16.43, 7.31, 4.51], ["Al", -14.03, 9.08, 11.91], ["Al", -12.77, -5.6, 8.31], ["Al", -17.0, 7.5, 10.82], ["Al", -15.35, 7.29, 7.36], ["Al", -6.89, -0.72, 5.22], ["Al", -12.42, -2.49, 1.32], ["Al", -9.41, -0.94, 2.18], ["Al", -10.41, -2.63, 4.74], ["Al", -7.71, -0.99, 12.2], ["Al", -12.32, -2.66, 7.7], ["Al", -10.01, -1.11, 8.71], ["Al", -10.29, -2.57, 11.17], ["Al", -12.28, -0.88, 10.13], ["Al", -7.24, 2.44, 5.37], ["Al", -12.4, 0.95, 1.46], ["Al", -9.46, 2.62, 2.36], ["Al", -10.2, 0.83, 4.39], ["Al", -20.18, -4.25, 5.48], ["Al", -12.72, 0.82, 7.77], ["Al", -9.85, 2.49, 8.65], ["Al", -10.15, 0.73, 11.0], ["Al", -8.82, 0.63, 6.8], ["Al", -7.26, 5.87, 5.5], ["Al", -12.53, 4.22, 1.44], ["Al", -9.65, 5.88, 2.21], ["Al", -10.17, 4.21, 4.66], ["Al", -20.08, -0.85, 5.56], ["Al", -12.62, 4.15, 7.69], ["Al", -9.73, 5.76, 8.63], ["Al", -10.45, 3.99, 10.95], ["Al", -19.78, 2.5, -1.01], ["Al", -9.43, 9.06, 1.97], ["Al", -10.01, 7.55, 4.58], ["Al", -12.15, 9.36, 3.69], ["Al", -12.53, 7.59, 8.01], ["Al", -22.86, 0.9, 4.65], ["Al", -19.86, 5.68, -1.0], ["Al", -6.14, -2.84, 0.95], ["Al", -3.24, -0.94, 2.26], ["Al", -6.28, -2.6, 7.8], ["Al", -15.79, -7.58, 2.4], ["Al", -22.78, 3.98, 4.78], ["Al", -17.59, -7.21, 6.54], ["Al", -18.27, -7.28, 3.81], ["Al", -19.5, 4.78, 4.72], ["Al", -13.62, -4.12, -0.9], ["Al", -3.37, 2.24, 2.11], ["Al", -13.5, -4.06, 5.39], ["Al", -6.16, 0.79, 7.55], ["Al", -15.9, -4.19, 2.28], ["Al", -16.15, -5.61, 4.71], ["Al", -13.46, -0.79, -0.93], ["Al", -5.97, 4.06, 1.33], ["Al", -15.46, -0.8, -4.05], ["Al", -16.21, -2.46, -1.77], ["Al", -13.56, -0.87, 5.32], ["Al", -18.78, -2.56, 1.52], ["Al", -15.86, -0.92, 2.57], ["Al", -13.38, 2.35, -0.81], ["Al", -5.87, 7.34, 1.28], ["Al", -15.81, 2.36, -4.28], ["Al", -16.16, 0.84, -1.73], ["Al", -13.29, 6.0, -0.81], ["Al", -5.95, 10.46, 1.06], ["Al", -15.73, 5.72, -4.18], ["Al", -16.3, 4.14, -1.93], ["Al", -13.79, 3.94, -3.28], ["Al", -13.26, 9.22, -1.46], ["Al", -12.01, -6.01, -5.11], ["Al", -9.12, -4.0, -3.94], ["Al", -15.99, 7.35, -1.39], ["Al", -11.63, -4.33, -2.85], ["Au", -16.81, -3.2, 8.69], ["Au", -10.99, -0.77, 0.06], ["Au", -11.89, -0.73, -2.89], ["Au", -7.74, -1.97, -3.06], ["Au", -14.78, -2.4, 6.95], ["Au", -11.43, 2.66, -2.65], ["Au", -14.56, -2.19, 10.0], ["Au", -17.68, 3.07, 6.32], ["Au", -14.91, 0.77, 0.57], ["Au", -18.2, 2.52, 3.55], ["Au", -14.26, 0.93, 3.46], ["Au", -16.39, 2.28, 8.58], ["Au", -10.93, 5.53, -0.02], ["Au", -15.09, 0.59, 6.76], ["Au", -11.84, 5.55, -3.06], ["Au", -14.38, 0.68, 9.86], ["Au", -14.85, 4.16, 0.19], ["Au", -17.96, 5.87, 3.0], ["Au", -14.21, 4.09, 3.42], ["Au", -9.61, 7.06, -1.95], ["Au", -10.82, 9.17, -0.47], ["Au", -15.16, 4.47, 6.82], ["Au", -18.54, 5.5, 9.67], ["Au", -14.18, 3.78, 9.75], ["Au", -11.15, -4.71, 6.37], ["Au", -14.43, 7.88, 0.57], ["Au", -11.75, -4.27, 3.31], ["Au", -14.14, 7.61, 3.48], ["Au", -9.9, -3.8, 8.74], ["Au", -4.41, -1.06, -0.1], ["Au", -12.35, -3.84, 10.16], ["Au", -14.55, 7.34, 9.87], ["Au", -11.12, -0.69, 6.39], ["Au", -8.5, -2.42, 0.03], ["Au", -11.81, -0.84, 3.37], ["Au", -8.08, -2.57, 3.69], ["Au", -4.39, 2.59, -0.38], ["Au", -8.61, -2.17, 6.69], ["Au", -7.91, -2.21, 9.91], ["Au", -11.14, 2.35, 6.4], ["Au", -8.8, 1.0, 0.41], ["Au", -11.82, 2.59, 3.45], ["Au", -7.87, 0.82, 3.32], ["Au", -4.39, 5.66, -0.03], ["Au", -11.98, 2.14, 9.99], ["Au", -8.19, 0.66, 9.36], ["Au", -11.17, 5.97, 6.49], ["Au", -8.44, 4.18, 0.37], ["Au", -11.83, 5.81, 3.61], ["Au", -7.88, 4.33, 3.38], ["Au", -11.59, 5.65, 12.67], ["Au", -8.74, 4.05, 6.77], ["Au", -12.07, 5.72, 9.83], ["Au", -20.56, -2.55, 3.48], ["Au", -11.79, 7.82, 1.69], ["Au", -11.32, 9.06, 6.3], ["Au", -8.25, 7.29, 0.39], ["Au", -7.8, 7.37, 3.27], ["Au", -20.43, 2.58, 5.71], ["Au", -20.99, 3.46, 3.07], ["Au", -24.08, 2.34, 6.61], ["Au", -8.74, 7.55, 6.89], ["Au", -12.19, 9.14, 10.06], ["Au", -20.58, 0.71, 3.53], ["Au", -9.92, 10.34, 4.21], ["Au", -4.75, -1.04, 6.56], ["Au", -8.36, 10.59, 0.07], ["Au", -5.75, -1.24, 2.9], ["Au", -7.52, 10.84, 2.98], ["Au", -13.87, -6.54, 6.12], ["Au", -21.25, 4.07, 0.42], ["Au", -5.97, 0.97, 1.18], ["Au", -4.04, 0.47, 4.31], ["Au", -17.25, -4.05, 0.06], ["Au", -2.05, 0.54, 0.43], ["Au", -5.54, 2.66, 3.42], ["Au", -13.87, -5.7, -3.07], ["Au", -17.8, -4.52, 6.46], ["Au", -14.88, -5.93, 0.37], ["Au", -18.29, -4.51, 3.5], ["Au", -14.09, -5.87, 3.26], ["Au", -17.34, -0.81, 0.25], ["Au", -14.48, -2.51, -5.94], ["Au", -5.35, 5.79, 3.44], ["Au", -13.98, -2.72, -3.08], ["Au", -16.43, -2.79, 4.68], ["Au", -17.66, -0.84, 6.5], ["Au", -14.9, -2.37, 0.5], ["Au", -18.22, -0.88, 3.53], ["Au", -14.04, -2.62, 3.29], ["Au", -17.31, 2.51, 0.01], ["Au", -21.59, -2.51, 6.94], ["Au", -17.91, 2.38, -2.91], ["Au", -13.92, 1.15, -3.08], ["Au", -17.35, 5.64, 0.13], ["Au", -21.66, 0.62, 7.17], ["Au", -17.83, 6.1, -2.71], ["Au", -10.99, -3.98, -0.26], ["Au", -22.06, 4.44, 7.2], ["Au", -14.0, 7.3, -3.03]]}, "notes_on_the_results": {"doubts": ["Even with no defects, the shaken crystal's atoms ended 0.04 Å (rms) from the sites that another functional gave, so the host is unstable, or its structure depends on the functional. Its own distortion is in these values and in the perfect crystal's.", "A cell changed its shape by 6%, which a film's surroundings might not allow."]}, "run_times": ["relaxations with the learned potential PET-MAD, and not DFT, 4 runs (200 atoms): 67 to 209 s each on 4 vCPUs (AMD EPYC, Intel Xeon).", "PBEsol relaxation, in VASP, 7 runs (200 atoms): 611 to 5,860 s each on 32 vCPUs (AMD EPYC, Intel Xeon).", "r²SCAN single point with optical matrix elements, in VASP, 6 runs (200 atoms): 1,342 to 2,467 s each on 32 vCPUs (AMD EPYC, Intel Xeon).", "PBEsol single point with optical matrix elements, in VASP, 6 runs (200 atoms): 1,072 to 1,933 s each on 32 vCPUs (AMD EPYC, Intel Xeon).", "LDA single point with optical matrix elements, in VASP, 6 runs (200 atoms): 1,210 to 2,100 s each on 32 vCPUs (AMD EPYC)."]}